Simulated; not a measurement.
{"step": "CH3C(C)CH2* → CH3C(C)CH* + H*", "face": "Ir(111)", "about": "Part of a network of reactions for the thermal atomic layer deposition of Ir on itself. The slab was cut from the crystal at rev-vdW-DF2's lattice (a = 3.859 Å), and is 11.1 Å thick, with its lowest 67% of atoms held. In rev-vdW-DF2's tests of this slab with Cl, CO and an adatom, a finer k-mesh than the energies' moved an energy of adsorption by up to 0.02 eV (1.0%), a wider cell (where the site was the same) by 0.05 eV (2.3%), and more held layers by 0.06 eV (2.9%), where the percentages are of those energies' mean size.", "method": "Plane-wave PAW DFT in our DFT code. rev-vdW-DF2 made the structures and vibrations, from starts that learned potentials proposed, and r²SCAN+rVV10, optB88-vdW and RPBE are single points on those structures. optB88-vdW is close kin to rev-vdW-DF2, so their agreement shows little, and RPBE has no dispersion, so it binds large fragments too weakly. A star marks what is adsorbed. Each fragment is alone in its cell on a clean face, where a film that grows is crowded and rough. Energies are electronic, with no zero-point energy unless they say so. The slab is Ir96, with its lowest 64 atoms held, in a cell of 1.03 nm² by 27.5 Å, with a dipole correction. Its k-mesh is 2×2 shifted for structures and 3×3 shifted for energies, which are extrapolated from a Gaussian smearing of 0.2 eV. Each energy had a search for lower electronic states. rev-vdW-DF2's also tested for a magnet, and the other methods have spin only where it found one. Wavenumbers are with the slab held still, so by the reduced mass the stretch of a bond to one of its atoms is too low, by up to about half where that atom is much the lighter. Reactants and products are each at their lowest found, and apart, from runs that aren't among those timed here. Atoms count as bonded within 1.22 times the sum of their covalent radii plus 0.1 Å, and hollows of different stacking aren't told apart.", "search": "The learned potential PET-MAD began 18 scans and 40 guesses with the bonds half made, and refined the lowest, which it also tried at 24 other places. Another learned potential climbed from 32 copies of the lowest tops. DFT tried 4 of the lowest paths, and a lower one may exist. Moves between sites and conformers are taken to be faster than the step. One calculator jumped between all these structures, which is the likely cause of any warning on its trajectory's energy.", "known_errors": ["Against 15 barriers of small molecules on Ru, Rh, Ir and NiAl, derived from measurements (three are those of functionals that match molecular beams, one of them RPBE), the mean absolute error was 0.41 eV (46% of the mean size) in rev-vdW-DF2, 0.50 (55%) in r²SCAN+rVV10, 0.35 (39%) in optB88-vdW and 0.16 (18%) in RPBE. On average rev-vdW-DF2 put the 7 from the gas 0.56 eV (77%) too low, the 5 splittings on the surface 0.29 eV (31%) too low and the 3 recombinations 0.28 eV (22%) too high. In rev-vdW-DF2, 29 differences between them of over 0.2 eV (0.87 on average) were 58% off, and 86% had the right sign. So rev-vdW-DF2 missed our pass mark (0.2 eV and 25%, with differences under 50% off and 85% right in sign). RPBE met it. Trends between faces are barely tested. No measured case had a halogen, a precursor or a large ligand, or was on Mo or a silicide.", "A random 162 steps were searched again on PET-MAD alone, about three times as hard and from another seed. In rev-vdW-DF2 its top was over 0.1 eV lower (about 14% of a typical barrier) in 24, and that much higher in 11. Only 10 of the lower ones were converged saddles that lead to the products, and those were at most 0.5 eV lower.", "As a test of the program alone, VASP made r²SCAN+rVV10 single points on the same structures for 1099 steps of smaller fragments without spin. Its barriers differed from our DFT code's by a mean 0.004 eV (0.6% of their mean size), and by at most 0.03."], "outcome": "The top is a saddle that was converged on DFT's forces, with a negative curvature along its mode. DFT relaxations from its two sides gave the structures before and after it. Those could stop at 0.05 eV/Å, so either may be a shelf and no true minimum.", "top_above_the_reactants_eV": {"rev-vdW-DF2": 0.68, "r²SCAN+rVV10": 0.6, "optB88-vdW": 0.79, "RPBE": 0.74, "range": "0.19 eV, 27% of their mean size (0.19 eV without RPBE)"}, "reaction_energy_eV": {"rev-vdW-DF2": 0.07, "r²SCAN+rVV10": -0.04, "optB88-vdW": 0.15, "RPBE": 0.13, "range": "0.19 eV, of values near zero (0.19 eV without RPBE)", "signs": "differ"}, "rates": {"about": "By transition-state theory, at kT/h over the highest in free energy of the top and the two sides, with no tunnelling, diffusion or count of equivalent paths. Where two fragments meet, a constant is per site, and is to be multiplied by both coverages. The adsorbate's atoms vibrate harmonically on a rigid slab, with imaginary modes and those under 50 cm⁻¹ raised to that, which understates the entropy of what is loosely bound.", "°C": [200, 300, 400], "forward": {"rev-vdW-DF2_zero_point_change_to_the_top_eV": -0.13, "rev-vdW-DF2_prefactor_over_the_top_at_300_°C_per_s": "9.8e+12", "log10_rate_constant_per_s": {"rev-vdW-DF2": [7.1, 8.2, 9.0], "r²SCAN+rVV10": [7.9, 8.9, 9.5], "optB88-vdW": [5.9, 7.2, 8.1], "RPBE": [6.5, 7.7, 8.5], "range": [2.0, 1.7, 1.4], "range_without_RPBE": [2.0, 1.7, 1.4]}}, "backward": {"rev-vdW-DF2_zero_point_change_to_the_top_eV": -0.02, "rev-vdW-DF2_prefactor_over_the_top_at_300_°C_per_s": "4.7e+12", "log10_rate_constant_per_s": {"rev-vdW-DF2": [6.4, 7.5, 8.3], "r²SCAN+rVV10": [6.0, 7.2, 8.0], "optB88-vdW": [6.0, 7.2, 8.0], "RPBE": [6.3, 7.4, 8.2], "range": [0.4, 0.3, 0.3], "range_without_RPBE": [0.4, 0.3, 0.3]}}}, "in_rev-vdW-DF2": {"apart": {"CH3C(C)CH2*": "C to 3 Ir; C to 1 Ir (×2)", "CH3C(C)CH*": "C to 3 Ir; C to 1 Ir; C to 2 Ir", "H*": "H to 1 Ir"}, "along_the_path": {"before": {"eV_against_the_top_on_the_structures_mesh": -0.35, "parting_C3–H4_Å": 1.1, "bonded": "C to 3 Ir; C to 1 Ir (×2)"}, "top": {"eV_against_the_top_on_the_structures_mesh": 0.0, "parting_C3–H4_Å": 1.46, "bonded": "C to 3 Ir; C to 1 Ir; C to 2 Ir; H to 1 Ir"}, "after": {"eV_against_the_top_on_the_structures_mesh": -0.47, "parting_C3–H4_Å": 2.71, "bonded": "C to 3 Ir; C to 1 Ir; C to 2 Ir; H to 2 Ir"}}, "at_the_top": {"bonds_to_the_slab_Å": {"C1–Ir(s)": [1.97, 2.0, 2.15], "C2–Ir(s)": [2.21], "C3–Ir(s)": [2.12, 2.24], "H4–Ir(s)": [1.68]}, "own_bonds_Å": {"C1–C2": 1.44, "C2–C3": 1.45, "C3–H5": 1.1, "C2–C6": 1.5, "C6–H7": 1.1, "C6–H8": 1.1, "C6–H9": 1.1}, "bader_charge_e": -0.37, "bader_charges_e": {"C1": -0.38, "C2": -0.03, "C3": -0.21, "H4": 0.04, "H5": 0.07, "C6": 0.04, "H7": 0.03, "H8": 0.03, "H9": 0.04}, "work_function_eV": {"clean": 5.75, "with_it": 4.81}, "d_band_centre_of_the_bonded_atoms_when_clean_eV": -2.13, "largest_move_of_a_slab_atom_Å": 0.2, "wavenumbers_cm-1": "752i 130 165 175 269 321 373 435 499 546 618 669 880 938 981 1007 1143 1236 1316 1354 1420 1426 1864 2936 3002 3013 3033", "structure_Å": "C1 0.00 0.00 1.25; C2 0.21 1.09 2.17; C3 1.31 1.96 1.81; H4 2.63 1.34 1.84; H5 1.42 2.86 2.43; C6 -0.68 1.38 3.34; H7 -0.69 2.45 3.59; H8 -0.31 0.82 4.22; H9 -1.71 1.05 3.13; Ir(s) -1.50 -0.67 0.11; Ir(s) 1.36 -0.73 0.03; Ir(s) -0.15 1.82 0.12; Ir(s) 2.67 1.71 0.20"}}, "run_times": ["a search for a fragment's poses with the learned potential PET-MAD (105 atoms): 598 s on 16 vCPUs (AMD EPYC).", "a search for a step's saddles with the learned potential PET-MAD (105 atoms): 950 s on 16 vCPUs (AMD EPYC).", "rev-vdW-DF2 search for a saddle and its ends in our DFT code, with the learned potential PET-MAD choosing the steps, 2 runs (105 atoms): 888 to 1,179 s each on 16 vCPUs (AMD EPYC).", "rev-vdW-DF2 relaxation of a slab in our DFT code (96 atoms): 58 s on 16 vCPUs (AMD EPYC).", "rev-vdW-DF2 single point on a slab in our DFT code, with a search for lower electronic states, 3 runs (96 to 105 atoms): 30 to 563 s each on 16 vCPUs (AMD EPYC).", "r²SCAN+rVV10 single point on a slab in our DFT code, with a search for lower electronic states, 2 runs (96 to 105 atoms): 206 to 293 s each on 16 vCPUs (AMD EPYC).", "optB88-vdW single point on a slab in our DFT code, with a search for lower electronic states, 2 runs (96 to 105 atoms): 52 to 137 s each on 16 vCPUs (AMD EPYC).", "RPBE single point on a slab in our DFT code, with a search for lower electronic states, 2 runs (96 to 105 atoms): 39 to 94 s each on 16 vCPUs (AMD EPYC).", "searches for saddles and their ends with a learned potential, and not DFT (105 atoms): 19 s on one shared H100.", "rev-vdW-DF2 force constants of an adsorbate by finite differences in our DFT code, 2 runs (105 atoms): 754 to 895 s each on 16 vCPUs (AMD EPYC)."]}